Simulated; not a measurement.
{"formula": "RhIr", "space_group": "I4_1/amd", "property": "orbital make-up of the electronic states", "method": {"name": "r²SCAN, with Löwdin's projections of the states", "program": "our DFT code", "known_error": "In our tests on 61 crystals, our DFT code and VASP agreed within 0.05 eV on a centre and 1 point on a share nine times in ten, but another choice of orbitals often changes a share by 10 to 60% of itself, and typically moves a centre by 0.1 eV, or by 0.3 for an early metal's d and 0.7 for a metal's p."}, "notes": ["Our DFT code projects the states on free atoms' orbitals, made orthogonal by Löwdin's method, and our own script averages over energy, so counts and shares are approximate.", "A shell's centre is the mean energy of the middle 80% of its filled states, over all its element's atoms, and its marks are the means around their 10% and 90% points. Its count includes its share of the bonds, so a formally empty shell has one too.", "Energies are from the Fermi level, and states are counted down to −12 eV. A shell may have gaps between its marks, so its centre is a mean and needn't be a level. Weight in a distant band can pull a mark far out, and the centre too.", "Densities of states are of both spins, and are converged to about 5%, except beside narrow peaks and in dips. Those at the Fermi level are averaged over about 0.1 eV, so beside a steep edge they take in its tail.", "The rest of the states lies in shells that aren't named, such as most elements' outer s, or in no orbital, as between the atoms. Most metals' empty p shells aren't projected on, so their neighbours' counts and shares take in part of that weight.", "These states are calculated without spin–orbit coupling, which would split Ir 5d."], "values": {"filled_shells": {"Rh 4d": {"electrons_per_atom": 8.1, "centre_eV": -3.32, "lower_mark_eV": -6.2, "upper_mark_eV": -0.8}, "Ir 5d": {"electrons_per_atom": 7.8, "centre_eV": -3.75, "lower_mark_eV": -6.3, "upper_mark_eV": -0.9}}, "states_at_the_fermi_level_per_eV_per_atom": 1.0, "mean_states_per_eV_per_atom_in_ranges_from_the_fermi_level": {"−1.5 to 0 eV": 1.08, "−0.3 to 0 eV": 1.06, "0 to 0.3 eV": 1.01, "0 to 1.5 eV": 1.08}, "shares_at_the_fermi_level_percent": {"Rh 4d": 56, "Ir 5d": 40, "the rest": 5}, "states_at_the_fermi_level_per_eV_per_atom_of_its_element": {"Rh 4d": 1.11, "Ir 5d": 0.79}}, "structure": {"origin_choice": 2, "cell": {"a": 3.819, "c": 7.642}, "sites": [["Rh", "4a", 0, 0.75, 0.125], ["Ir", "4b", 0, 0.25, 0.375]], "relaxed_in": "r²SCAN", "starting_structure": "a calculated one from the Alexandria database"}, "ground_state": {"method": "r²SCAN", "program": "our DFT code", "energy_above_hull_meV_per_atom": 0, "magnetic_order": "none"}, "notes_on_the_results": {"notes": ["Within 1.5 eV of the Fermi level the density of states, per eV and atom and averaged over about 0.1 eV, is highest (1.72) at +0.75 eV. Within 1.5 eV of the Fermi level it is lowest (0.26) at the upper end of that range."]}, "run_times": {"this_property": ["Our DFT code, r²SCAN single point with density of states (4 atoms, 10×10×10 k-mesh, 19×19×19 k-mesh for the density of states): 32 s on 4 vCPUs (Intel Xeon)."]}}